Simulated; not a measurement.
{"formula": "CsPCl6", "space_group": "R-3m", "property": "relaxed structure and formation energy", "method": {"name": "r²SCAN+rVV10", "program": "dft"}, "notes": ["A learned potential took the relaxation's first steps, and DFT finished it. No distortion of lower symmetry was looked for, except any that an order of spins or orbitals brings, so the crystal may be unstable against one.", "The hull is built from a list of measured and predicted phases of these elements, in the same method. Most of those were relaxed by a learned potential and then loosely by DFT, which in a few left the potential's cell as it was.", "The formation energy is relative to bcc Cs, black P (measured enthalpies usually start from red P or else from white P, which lies higher) and Cl₂ molecules.", "The gap of a halide in r²SCAN+rVV10 is typically 25 to 35% too narrow, by our tests."], "structure": {"cell": {"a": 6.624, "c": 17.648}, "sites": [["Cs", "3a", 0, 0, 0], ["P", "3b", 0, 0, 0.5], ["Cl", "18h", 0.1538, 0.8462, 0.4297]], "relaxed_in": "r²SCAN+rVV10", "before_relaxation": {"source": "a calculated one, made by putting other elements into a structure from the Materials Project or the Crystallography Open Database and relaxing it with the learned potential PET-OMat", "space_group": "R-3m", "cell": {"a": 7.005, "c": 18.173}, "sites": [["Cs", "3a", 0, 0, 0], ["P", "3b", 0, 0, 0.5], ["Cl", "18h", 0.1464, 0.8536, 0.4314]]}}, "values": {"formation_energy_eV_per_atom": -1.203, "energy_above_hull_meV_per_atom": 20, "cohesive_energy_eV_per_atom": 2.73, "band_gap_eV": 1.82, "gap_is_direct": false, "least_direct_gap_eV": 1.87, "density_g_per_cm3": 2.8, "volume_Å3_per_atom": 27.94, "magnetic_order": "none", "dimensions_of_bonding": 3, "is_polar": false, "nearest_neighbours_Å": {"P–Cl": 2.16, "Cs–Cl": 3.73}, "neighbours": {"Cs": "12 Cl at 3.73 Å", "P": "6 Cl at 2.16 Å", "Cl": "1 P at 2.16 Å and 2 Cs at 3.73 Å"}, "lowest_mixture_of_other_formulas": [{"formula": "PCl5", "space_group": "C2/m", "share_of_atoms": 0.75, "formation_energy_eV_per_atom": -0.825, "structure_is_from": "the Materials Project"}, {"formula": "CsCl", "space_group": "Pm-3m", "share_of_atoms": 0.25, "formation_energy_eV_per_atom": -2.341, "structure_is_from": "the Materials Project"}], "energy_above_that_mixture_meV_per_atom": 1}, "notes_on_the_results": {"notes": ["The crystal lies 20 meV per atom above another structure of this formula, one from OQMD in space group Pa-3. That structure has a formation energy of −1.223 eV per atom and 26.9 Å³ per atom, and is listed with 32 atoms in its primitive cell. On its own mesh of k-points, that structure's gap is 2.3 eV in r²SCAN+rVV10.", "The PCl₅ in the mixture lies 8 meV per atom below a measured form, which is in space group P4/n (COD 1538496).", "No moments survive from a start with parallel spins.", "The band gap is indirect, from the zone-boundary point k = (0, 0, 1.5) to Γ. The least direct gap lies at the zone-boundary point k = (0, 0, 1.5). Here k is in the reciprocal axes of the conventional cell."], "on_the_method": {"known_error": "On compounds with a large volume per atom in our tests, it missed measured formation enthalpies by 0.06 eV per atom and volumes by 1.7% on average. Its competing phases and elements may have used any of our builds. Put on one zero, their energies agreed within 0.13 meV per atom in nine of ten, but about one magnetic run in fifty ended in another state."}}, "run_times": {"relaxation_and_ground_state": ["The learned potential PET-MAD, first guess at the structure, which DFT may not use (8 atoms): 15 s on 4 vCPUs (Intel Xeon).", "r²SCAN+rVV10 single point, 2 runs (8 atoms): 8 s (50 k-points, spin-polarised) and 8 s (6×6×6 k-mesh) on 4 vCPUs (AMD EPYC).", "r²SCAN+rVV10 relaxation (8 atoms, 50 k-points, 5 steps): 9 s on 4 vCPUs (AMD EPYC).", "r²SCAN+rVV10 single point with band energies, 3 runs (8 atoms, 50 k-points): from 5 s (bands at 15 k-points) to 8 s (bands at 50 k-points) on 4 vCPUs (AMD EPYC), summing to 19 s.", "Together these used 3.9 vCPU-minutes."]}}